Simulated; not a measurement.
{"formula": "Pb3Fe2F12", "space_group": "P-1", "property": "band gap and magnetic moments under pressure", "method": {"name": "r²SCAN+U (U = 2.5 eV on Fe), from cells of slightly less and more volume with the shape and atoms relaxed, at 0 K", "program": "dft", "known_error": "In our tests of r²SCAN on nine mostly stiff crystals without moments, the gap's dE/d ln V was on average 1.0 eV from the measured one and its dE/dP 7 meV per GPa, though a soft crystal's error per GPa can be many times that, and those tests say nothing of a magnet's slopes."}, "notes": ["The slopes leave out spin–orbit coupling, which can change them.", "The remaining notes are on the crystal's structure and ground state.", "In our tests on five chlorides and bromides, the gap in r²SCAN with a U was up to 1.5 eV too narrow. We have tested no fluoride, whose gap may be several eV too narrow.", "r²SCAN+U can choose the wrong magnetic order, or give one to a crystal that really has none."], "caution": "Some of these results are doubtful; see the notes after them.", "structure": {"cell": {"a": 7.387, "b": 7.597, "c": 9.84, "alpha": 110.18, "beta": 107.99, "gamma": 95.76}, "sites": [["Pb", "2i", 0.0897, 0.2381, 0.4715], ["Pb", "2i", 0.2695, 0.2181, 0.8831], ["Pb", "2i", 0.3112, 0.6796, 0.2997], ["Fe", "2i", 0.1672, 0.7331, 0.9319], ["Fe", "2i", 0.4953, 0.7935, 0.7085], ["F", "2i", 0.0157, 0.7076, 0.0518], ["F", "2i", 0.0126, 0.8901, 0.358], ["F", "2i", 0.0191, 0.5092, 0.7481], ["F", "2i", 0.0564, 0.8996, 0.8414], ["F", "2i", 0.3024, 0.9363, 0.6574], ["F", "2i", 0.3213, 0.5773, 0.5257], ["F", "2i", 0.3233, 0.3508, 0.2232], ["F", "2i", 0.3246, 0.5817, 0.028], ["F", "2i", 0.3436, 0.9618, 0.1192], ["F", "2i", 0.3574, 0.3264, 0.7055], ["F", "2i", 0.3784, 0.144, 0.42], ["F", "2i", 0.379, 0.7563, 0.8522]], "relaxed_in": "r²SCAN+U (U = 2.5 eV on Fe)", "starting_structure": "a calculated one from the Materials Project"}, "values": {"gap_slope_with_pressure_meV_per_GPa": null, "gap_slope_with_log_volume_eV": null, "least_direct_gap_slope_with_log_volume_eV": 1.31, "log_moment_slope_with_log_volume": 0.0, "hydrostatic_bulk_modulus_GPa": 40.5}, "ground_state": {"method": "r²SCAN+U", "program": "dft", "energy_above_hull_meV_per_atom": 0, "band_gap_eV": 3.38, "band_gap_with_spin_orbit_eV": 3.36, "magnetic_order": "ferrimagnetic"}, "notes_on_the_results": {"notes": ["With 2% less and more volume (steps of 0.02 in ln V), and the shape and atoms relaxed, in the same magnetic order, the pressure changes by +0.86 and −0.77 GPa, which is a bulk modulus of 40.5 GPa. Each 1% of volume changes a by 0.34%, b by 0.41% and c by 0.26%, and the angles too.", "The r²SCAN+U gap changes by −36 meV when squeezed and by +26 meV when stretched. Those make no single slope, as the top of the valence bands moves to another k-point when squeezed. The squeezed side alone gives a dE/d ln V of 1.82 eV and the stretched side 1.32, and neither counts as a result.", "The least direct gap changes by −26 meV when squeezed and by +27 meV when stretched, so its dE/d ln V is 1.31 eV and its dE/dP is −32.2 meV per GPa.", "The integral of the spin density's size, which is 0.58 μB per atom, changes by 0.00% when squeezed and by 0.00% when stretched, so d ln m/d ln V is 0.00.", "The remaining notes are on the crystal's structure and ground state.", "Its opposed Fe moments are equal, as in an antiferromagnet, and it counts as ferrimagnetic only because no symmetry relates their sites."]}, "run_times": {"this_property": ["r²SCAN+U relaxation in a fixed cell, 11 runs (34 atoms, 100 k-points, spin-polarised): from 80 s (1 step) to 3.4 min (5 steps) on 16 vCPUs (AMD EPYC), summing to 28 min.", "r²SCAN+U single point with band energies, 3 runs (34 atoms, 100 k-points, bands at 83 k-points, spin-polarised): 69 to 84 s each on 16 vCPUs (AMD EPYC), summing to 3.9 min.", "Together these used 8.4 vCPU-hours."]}}